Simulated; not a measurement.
{"formula": "Zn2MnTe3", "space_group": "Cc", "property": "infrared spectrum", "method": {"name": "r²SCAN+rVV10, from the harmonic vibrations at Γ and the Born charges, with those charges from Berry phases, and with the electronic permittivity in PBEsol+U (U = 3.9 eV on Mn)", "program": "dft", "known_error": "In our tests of r²SCAN on 200 measured infrared and Raman lines of 41 crystals, half of the frequencies were within 1.6% and nine in ten within 7%, soft ones worst, but no intensity was compared with a measurement; none of those tests was on a magnet."}, "notes": ["By symmetry, the optical modes are 16A′ + 17A″, seen in both Raman and infrared spectra.", "Only a few kinds of bond are examined in naming a mode's motion, so it may also stretch others.", "The magnetic order has less symmetry than the atoms, and the modes are averaged over its domains, so any splitting that it causes is left out.", "The lines are at their harmonic, transverse frequencies. Stability away from Γ wasn't calculated. Intensities are areas, averaged over directions and for a mole of the formula as it's written. A relative one has the largest as 100. Brackets give the direction of the field that is absorbed. Only the main shares of the kinetic energy are given.", "The values leave out spin–orbit coupling.", "The remaining notes are on the crystal's structure and ground state.", "Without a U, the gap in r²SCAN+rVV10 of a compound with moments on an open d shell can be several times too narrow.", "With spin–orbit coupling a gap in r²SCAN+rVV10 is usually too narrow, so it needn't be nearer the real one than the gap without.", "r²SCAN+rVV10 can choose the wrong magnetic order, or give one to a crystal that really has none."], "caution": "Some of these results are doubtful; see the notes after them.", "values": {"infrared_active_lines": 33, "strongest_line_cm-1": 177, "its_intensity_km_per_mol": 168, "total_intensity_km_per_mol": 790, "highest_polar_longitudinal_frequency_cm-1": 212, "lines": [{"frequency_cm-1": 39, "symmetry": "A′ (⊥ b)", "relative_intensity": 0, "raman_active": true, "kinetic_energy": "Te 64%, Zn 24%"}, {"frequency_cm-1": 40, "symmetry": "A″ (∥ b)", "relative_intensity": 0, "raman_active": true, "kinetic_energy": "Te 64%, Zn 27%"}, {"frequency_cm-1": 50, "symmetry": "A″ (∥ b)", "relative_intensity": 0, "raman_active": true, "kinetic_energy": "Te 64%, Mn 22%"}, {"frequency_cm-1": 52, "symmetry": "A′ (⊥ b)", "relative_intensity": 0, "raman_active": true, "kinetic_energy": "Te 60%, Zn 32%"}, {"frequency_cm-1": 57, "symmetry": "A″ (∥ b)", "relative_intensity": 0, "raman_active": true, "kinetic_energy": "Te 57%, Zn 36%"}, {"frequency_cm-1": 59, "symmetry": "A′ (⊥ b)", "relative_intensity": 0, "raman_active": true, "kinetic_energy": "Te 60%, Zn 24%, Mn 16%"}, {"frequency_cm-1": 71, "symmetry": "A′ (⊥ b)", "relative_intensity": 0, "raman_active": true, "kinetic_energy": "Te 56%, Zn 32%"}, {"frequency_cm-1": 72, "symmetry": "A″ (∥ b)", "relative_intensity": 0, "raman_active": true, "kinetic_energy": "Te 57%, Zn 30%"}, {"frequency_cm-1": 75, "symmetry": "A′ (⊥ b)", "relative_intensity": 0, "raman_active": true, "kinetic_energy": "Te 54%, Zn 35%"}, {"frequency_cm-1": 76, "symmetry": "A″ (∥ b)", "relative_intensity": 0, "raman_active": true, "kinetic_energy": "Te 53%, Zn 37%"}, {"frequency_cm-1": 122, "symmetry": "A″ (∥ b)", "relative_intensity": 0, "raman_active": true, "kinetic_energy": "Te 93%"}, {"frequency_cm-1": 122, "symmetry": "A′ (⊥ b)", "relative_intensity": 0, "raman_active": true, "kinetic_energy": "Te 92%"}, {"frequency_cm-1": 127, "symmetry": "A″ (∥ b)", "relative_intensity": 0, "raman_active": true, "kinetic_energy": "Te 89%"}, {"frequency_cm-1": 128, "symmetry": "A′ (⊥ b)", "relative_intensity": 0, "raman_active": true, "kinetic_energy": "Te 91%"}, {"frequency_cm-1": 129, "symmetry": "A″ (∥ b)", "relative_intensity": 0, "raman_active": true, "kinetic_energy": "Te 80%, Zn 16%"}, {"frequency_cm-1": 166, "symmetry": "A″ (∥ b)", "relative_intensity": 11, "raman_active": true, "kinetic_energy": "Zn 76%, Te 20%", "motion": "stretches Zn–Te"}, {"frequency_cm-1": 168, "symmetry": "A″ (∥ b)", "relative_intensity": 2, "raman_active": true, "kinetic_energy": "Zn 77%, Te 18%", "motion": "stretches Zn–Te"}, {"frequency_cm-1": 168, "symmetry": "A′ (⊥ b)", "relative_intensity": 3, "raman_active": true, "kinetic_energy": "Zn 77%, Te 18%", "motion": "stretches Zn–Te"}, {"frequency_cm-1": 169, "symmetry": "A′ (⊥ b)", "relative_intensity": 12, "raman_active": true, "kinetic_energy": "Zn 77%, Te 18%", "motion": "stretches Zn–Te"}, {"frequency_cm-1": 173, "symmetry": "A′ (⊥ b)", "relative_intensity": 46, "raman_active": true, "kinetic_energy": "Zn 60%, Te 39%", "motion": "stretches Zn–Te"}, {"frequency_cm-1": 173, "symmetry": "A″ (∥ b)", "relative_intensity": 14, "raman_active": true, "kinetic_energy": "Zn 61%, Te 39%", "motion": "stretches Zn–Te"}, {"frequency_cm-1": 174, "symmetry": "A″ (∥ b)", "relative_intensity": 1, "raman_active": true, "kinetic_energy": "Zn 65%, Te 35%", "motion": "stretches Zn–Te"}, {"frequency_cm-1": 175, "symmetry": "A′ (⊥ b)", "relative_intensity": 42, "raman_active": true, "kinetic_energy": "Zn 59%, Te 40%", "motion": "stretches Zn–Te"}, {"frequency_cm-1": 177, "symmetry": "A′ (⊥ b)", "relative_intensity": 100, "raman_active": true, "kinetic_energy": "Zn 60%, Te 39%", "motion": "stretches Zn–Te"}, {"frequency_cm-1": 178, "symmetry": "A″ (∥ b)", "relative_intensity": 33, "raman_active": true, "kinetic_energy": "Zn 62%, Te 37%", "motion": "stretches Zn–Te"}, {"frequency_cm-1": 180, "symmetry": "A′ (⊥ b)", "relative_intensity": 0, "raman_active": true, "kinetic_energy": "Zn 58%, Te 39%", "motion": "stretches Zn–Te"}, {"frequency_cm-1": 180, "symmetry": "A″ (∥ b)", "relative_intensity": 44, "raman_active": true, "kinetic_energy": "Zn 55%, Te 43%", "motion": "stretches Zn–Te"}, {"frequency_cm-1": 196, "symmetry": "A′ (⊥ b)", "relative_intensity": 37, "raman_active": true, "kinetic_energy": "Mn 70%, Te 29%", "motion": "stretches Mn–Te"}, {"frequency_cm-1": 197, "symmetry": "A′ (⊥ b)", "relative_intensity": 37, "raman_active": true, "kinetic_energy": "Mn 66%, Te 33%", "motion": "stretches Mn–Te"}, {"frequency_cm-1": 197, "symmetry": "A″ (∥ b)", "relative_intensity": 0, "raman_active": true, "kinetic_energy": "Mn 69%, Te 30%", "motion": "stretches Mn–Te"}, {"frequency_cm-1": 198, "symmetry": "A″ (∥ b)", "relative_intensity": 49, "raman_active": true, "kinetic_energy": "Mn 71%, Te 28%", "motion": "stretches Mn–Te"}, {"frequency_cm-1": 198, "symmetry": "A′ (⊥ b)", "relative_intensity": 34, "raman_active": true, "kinetic_energy": "Mn 67%, Te 32%", "motion": "stretches Mn–Te"}, {"frequency_cm-1": 199, "symmetry": "A″ (∥ b)", "relative_intensity": 3, "raman_active": true, "kinetic_energy": "Mn 71%, Te 27%", "motion": "stretches Mn–Te"}]}, "structure": {"cell": {"a": 7.538, "b": 13.063, "c": 7.5, "beta": 109.34}, "sites": [["Zn", "4a", 0, 0.0835, 0], ["Zn", "4a", 0.0001, 0.2474, 0.5004], ["Mn", "4a", 0.0005, 0.4164, 0.9994], ["Te", "4a", 0.1189, 0.0822, 0.3727], ["Te", "4a", 0.1285, 0.2463, 0.8737], ["Te", "4a", 0.1296, 0.4122, 0.3808]], "relaxed_in": "r²SCAN+rVV10", "starting_structure": "a calculated one from the Alexandria database"}, "ground_state": {"method": "r²SCAN+rVV10", "program": "dft", "energy_above_hull_meV_per_atom": 17, "magnetic_order": "antiferromagnetic"}, "notes_on_the_results": {"notes": ["Those differ slightly, which adds to the error of any difference between the runs, and can by itself fail a check.", "HSE06 gave no electronic permittivity. The response to a field didn't converge with the k-points of our usual mesh, and no finer one was run. So PBEsol stood in for HSE06, with a U of 3.9 eV on Mn. In our tests PBEsol+U's value was 8 to 34% above HSE06's in seven magnets, and 81% in one with a narrow gap, so it doesn't compare well with another crystal's in HSE06.", "The Born charges, as means over directions and each element's atoms, are 2.03 for Zn, 1.75 for Mn and −1.94 for Te.", "The remaining notes are on the crystal's structure and ground state.", "The ground state's band edges weren't searched for again with spin–orbit coupling, so its gap with that may be too wide."]}, "run_times": {"this_property": ["r²SCAN+rVV10 finite-difference Γ-point phonons with their ground state (24 atoms, 24 k-points, spin-polarised): 28 min on 16 vCPUs (AMD EPYC).", "r²SCAN+rVV10 single point with Berry-phase polarisation, 73 runs (24 atoms, 48 k-points, spin-polarised): 49 s to 2.0 min each on 16 vCPUs, summing to 95 min.", "HSE06 single point (24 atoms, 12 k-points, spin-polarised): 71 s on 16 vCPUs (AMD EPYC).", "HSE06 DFPT permittivity and Born charges with their ground state (24 atoms, 12 k-points, spin-polarised): 78 min on 32 vCPUs (AMD EPYC).", "PBEsol+U single point, 2 runs (24 atoms, spin-polarised): 16 s (18 k-points) and 49 s (75 k-points) on 16 vCPUs (AMD EPYC).", "PBEsol+U single point with band energies, 2 runs (24 atoms, 75 k-points, spin-polarised): 44 s (bands at 7 k-points) and 4.0 min (bands at 94 k-points) on 16 vCPUs.", "PBEsol+U DFPT permittivity and Born charges with their ground state (24 atoms, 12 k-points, spin-polarised): 7.4 min on 16 vCPUs (AMD EPYC).", "PBEsol+U DFPT permittivity and Born charges with their ground state (24 atoms, 24 k-points, 75-point k-mesh for the density and further k-points of its own for the field's response, spin-polarised): 5.3 min on 32 vCPUs (AMD EPYC).", "Together these used 81 vCPU-hours."]}}